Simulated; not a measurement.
{"formula": "Ni3Ir2B2", "space_group": "C2/m", "property": "relaxed structure and formation energy", "method": {"name": "r²SCAN", "program": "dft", "known_error": "On alloys and other crystals with few anions or none in our tests, it missed measured formation enthalpies by 0.05 eV per atom and volumes by 1.5% on average. Its competing phases and elements may have used any of our builds. Put on one zero, their energies agreed within 0.13 meV per atom in nine of ten, but about one magnetic run in fifty ended in another state."}, "notes": ["A learned potential took the relaxation's first steps, and DFT finished it. No distortion of lower symmetry was looked for, except any that an order of spins or orbitals brings, so the crystal may be unstable against one.", "The values with spin–orbit coupling rest on a further run, with no atom moved. All the others leave it out.", "The hull is built from a list of measured and predicted phases of these elements, in the same method. Most of those were relaxed by a learned potential and then loosely by DFT, which in a few left the potential's cell as it was.", "In our tests the cohesive energies of 22 transition metals missed by 0.4 eV per atom on average, and a compound carries its elements' errors in proportion.", "The states at the Fermi level are averaged over about 0.1 eV.", "A label such as Ni1 counts that element's sites, in the structure's order.", "The formation energy is relative to ferromagnetic fcc Ni, fcc Ir and α-rhombohedral B.", "Our list of phases has no other structure of this formula, so none was compared."], "structure": {"cell": {"a": 8.213, "b": 2.807, "c": 6.725, "beta": 113.44}, "sites": [["Ni", "2a", 0, 0, 0], ["Ni", "4i", 0.1178, 0, 0.4327], ["Ir", "4i", 0.3359, 0, 0.1975], ["B", "4i", 0.3457, 0, 0.7575]], "relaxed_in": "r²SCAN", "before_relaxation": {"source": "a calculated one from the Alexandria database", "space_group": "C2/m", "cell": {"a": 8.321, "b": 2.835, "c": 6.76, "beta": 113.4}, "sites": [["Ni", "2a", 0, 0, 0], ["Ni", "4i", 0.1176, 0, 0.4315], ["Ir", "4i", 0.3352, 0, 0.1974], ["B", "4i", 0.3451, 0, 0.7591]]}}, "values": {"formation_energy_eV_per_atom": -0.169, "energy_above_hull_meV_per_atom": 59, "cohesive_energy_eV_per_atom": 5.97, "band_gap_eV": 0.0, "states_at_fermi_level_per_eV_per_atom": 0.78, "unenhanced_sommerfeld_coefficient_mJ_per_K2_per_mol_of_atoms": 1.83, "density_g_per_cm3": 13.59, "volume_Å3_per_atom": 10.16, "magnetic_order": "none", "formation_energy_with_spin_orbit_eV_per_atom": -0.169, "band_gap_with_spin_orbit_eV": 0.0, "states_at_fermi_level_with_spin_orbit_per_eV_per_atom": 0.71, "dimensions_of_bonding": 3, "is_polar": false, "nearest_neighbours_Å": {"Ni–B": 2.0, "Ir–B": 2.16}, "neighbours": {"Ni1": "4 B at 2.14 Å, 6 Ir (2 at 2.54 and 4 at 2.64 Å) and 2 Ni at 2.68 Å", "Ni2": "3 B (2 at 2.00 and 1 at 2.24 Å, the nearest two 89° apart), 6 Ni (3 at 2.44, 1 at 2.68 and 2 at 2.81 Å) and 5 Ir (2 at 2.63, 2 at 2.75 and 1 at 2.82 Å)", "Ir": "3 B (2 at 2.16 and 1 at 2.51 Å, the nearest two 81° apart), 8 Ni at 2.54 to 2.82 Å and 4 Ir (2 at 2.81 and 2 at 2.83 Å) [1 more B at 2.99 Å]", "B": "5 Ni (2 at 2.00, 2 at 2.14 and 1 at 2.24 Å) and 3 Ir (2 at 2.16 and 1 at 2.51 Å)"}, "lowest_mixture_of_other_formulas": [{"formula": "Ni2B", "space_group": "I4/mcm", "share_of_atoms": 0.643, "formation_energy_eV_per_atom": -0.288, "structure_is_from": "the Materials Project"}, {"formula": "Ir2B", "space_group": "P2_1/m", "share_of_atoms": 0.214, "formation_energy_eV_per_atom": -0.202, "structure_is_from": "our own calculations"}, {"formula": "Ir", "share_of_atoms": 0.143}], "energy_above_that_mixture_meV_per_atom": 59}, "notes_on_the_results": {"notes": ["The relaxed crystal is itself among the listed phases, one from Alexandria.", "No lower state came from starting with parallel or opposed spins."]}, "run_times": {"relaxation_and_ground_state": ["The learned potential PET-OMat, first guess at the structure, which DFT may not use (7 atoms): 8 s on 4 vCPUs (AMD EPYC).", "r²SCAN single point, 12 runs: from 6 s (7 atoms, 135 k-points, spin-polarised) to 36 s (14 atoms, 270 k-points, spin-polarised, light settings) on 4 vCPUs, summing to 3.4 min.", "r²SCAN relaxation (7 atoms, 525 k-points, 7 steps): 21 s on 4 vCPUs (Intel Xeon Platinum 8488C).", "r²SCAN single point with band energies (7 atoms, 675 k-points, bands at 793 k-points): 15 s on 4 vCPUs (AMD EPYC 9R45).", "r²SCAN single point with density of states (7 atoms, 240 k-points, 1,920-point k-mesh for the density of states): 16 s on 4 vCPUs (Intel Xeon 6975P-C).", "r²SCAN+SOC single point with density of states (7 atoms, 240 k-points, 1,920-point k-mesh for the density of states): 41 s on 4 vCPUs (AMD EPYC 9R45).", "Together these used 20 vCPU-minutes."]}}